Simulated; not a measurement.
{"formula": "Ca2ScCrO6", "space_group": "P2_1/c", "property": "effective masses", "method": {"name": "r²SCAN+U without spin–orbit coupling or phonons, as the bare bands' conductivity masses, averaged over each edge's carriers at 300 K", "program": "The DFT code and BoltzTraP2 26.3.1"}, "notes": ["A carrier's mass is the harmonic mean over directions.", "The distance to the next band is the least at one k-point, among the states within 0.1 eV of the edge.", "A density-of-states mass is that of one band with both spins which would hold as many carriers.", "The moments are held in their order, which a real crystal may have lost at 300 K. Another order, even of nearly the same energy, can halve or double a heavy mass.", "These masses can depend strongly on the U, and with the same U two codes differed by a quarter in one of our tests. Real carriers in such a crystal may hop as small polarons, which are left out.", "Coordinates of k are in the reciprocal axes of the conventional cell.", "The remaining notes are on the crystal's structure and ground state.", "r²SCAN+U can choose the wrong magnetic order, or give one to a crystal that really has none."], "caution": "Some of these results are doubtful; see the notes after them.", "structure": {"cell": {"a": 5.346, "b": 5.494, "c": 9.327, "beta": 124.47}, "sites": [["Ca", "4e", 0.2599, 0.0494, 0.7512], ["Sc", "2a", 0, 0, 0], ["Cr", "2d", 0.5, 0, 0.5], ["O", "4e", 0.1816, 0.0241, 0.262], ["O", "4e", 0.2647, 0.6885, 0.0395], ["O", "4e", 0.3526, 0.216, 0.0448]], "relaxed_in": "r²SCAN+U (U = 1 eV on Cr)", "starting_structure": "a calculated one from the Alexandria database"}, "values": {"electron_mass_mₑ": 1.1, "electron_masses_by_direction_mₑ": {"along b": 0.83, "at 4° from a": 0.99, "at 4° from the normal to the ab plane": 2.3}, "electron_density_of_states_mass_mₑ": 0.72, "effective_density_of_conduction_states_at_300_K_per_cm3": 1.5e+19, "conduction_bottom_at": "Γ", "distance_to_the_next_conduction_band_of_its_spin_eV": 0.06, "distance_to_the_conduction_bottom_of_the_other_spin_eV": 1.05, "hole_mass_mₑ": 3.2, "hole_masses_by_direction_mₑ": {"along b": 2.7, "at 20° from the normal to the ab plane": 2.8, "at 20° from a": 4.7}, "hole_density_of_states_mass_mₑ": 2.4, "effective_density_of_valence_states_at_300_K_per_cm3": 9.5e+19, "valence_top_at": "zone-boundary point k = (0.5, 0, 0)", "distance_to_the_next_valence_band_of_its_spin_eV": 0.19, "distance_to_the_valence_top_of_the_other_spin_eV": 0.68}, "ground_state": {"method": "r²SCAN+U", "program": "dft", "energy_above_hull_meV_per_atom": 84, "magnetic_order": "ferromagnetic"}, "notes_on_the_results": {"notes": ["The gap of these bands, 0.14 eV, is well under HSE06's, 1.67, but HSE06 can overstate the gaps of such compounds, so either may be the nearer.", "The real crystal may be a metal, without these band edges.", "The remaining notes are on the crystal's structure and ground state.", "The gap depends on the magnetic order: on the k-points of the final runs in r²SCAN+U, an order with opposed spins at +8.7 meV per Cr has a gap about 0.4 eV wider than the given order's.", "In our tests on oxides of tetravalent or pentavalent Cr, so narrow a gap in r²SCAN with a U was typically a quarter of HSE06's. So it may be several times too narrow, though the only one that we could set against measurement was too wide."], "on_the_method": {"known_error": "We have no test on magnets or on bands as narrow as its holes', whose masses depend strongly on the functional and the U, and whose real carriers often hop as small polarons."}}, "run_times": {"this_property": ["r²SCAN+U single point with band energies, 6 runs (20 atoms, 192 k-points, spin-polarised): from 22 s (bands at 12 k-points) to 75 s (bands at 294 k-points) on 16 vCPUs (AMD EPYC), summing to 4.5 min.", "BoltzTraP2, band interpolation and Boltzmann transport (20 atoms, 5 bands, 518 irreducible k-points): 22 s on 4 vCPUs (Intel Xeon).", "Together these used 73 vCPU-minutes."]}}